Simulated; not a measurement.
{"formula": "Pt5Ga3", "space_group": "Pbam", "property": "relaxed structure and formation energy", "method": {"name": "r²SCAN", "program": "our DFT code", "known_error": "On alloys and other crystals with few anions or none in our tests, it missed measured formation enthalpies by 0.05 eV per atom and volumes by 1.5% on average. Its competing phases and elements may have used any of our builds. Put on one zero, their energies agreed within 0.13 meV per atom in nine of ten, but about one magnetic run in fifty ended in another state."}, "notes": ["A learned potential took the relaxation's first steps, and DFT finished it. No distortion of lower symmetry was looked for, except any that an order of spins or orbitals brings, so the crystal may be unstable against one.", "The values with spin–orbit coupling rest on a further run, with no atom moved. All the others leave it out. In our tests on six compounds, our DFT code and VASP differed by 0.01 eV per atom on average in the coupling's effect on the formation energy.", "The hull is built from a list of measured and predicted phases of these elements, in the same method. Most of those were relaxed by a learned potential and then loosely by DFT, which in a few left the potential's cell as it was.", "In our tests the cohesive energies of 22 transition metals missed by 0.4 eV per atom on average, and a compound carries its elements' errors in proportion.", "The states at the Fermi level are averaged over about 0.1 eV.", "A label such as Pt1 counts that element's sites, in the structure's order.", "The formation energy is relative to fcc Pt and α-Ga."], "structure": {"cell": {"a": 5.516, "b": 10.949, "c": 3.943}, "sites": [["Pt", "2a", 0, 0, 0], ["Pt", "4g", 0.0734, 0.2713, 0], ["Pt", "4h", 0.21, 0.6075, 0.5], ["Ga", "2c", 0, 0.5, 0], ["Ga", "4h", 0.1715, 0.8574, 0.5]], "relaxed_in": "r²SCAN", "before_relaxation": {"source": "a guess, made by putting other elements into another crystal's structure, and relaxing or resizing it with learned potentials", "space_group": "Pbam", "cell": {"a": 5.515, "b": 10.884, "c": 3.981}, "sites": [["Pt", "2a", 0, 0, 0], ["Pt", "4g", 0.0784, 0.2698, 0], ["Pt", "4h", 0.2062, 0.6067, 0.5], ["Ga", "2c", 0, 0.5, 0], ["Ga", "4h", 0.1707, 0.8572, 0.5]]}}, "values": {"formation_energy_eV_per_atom": -0.59, "energy_above_hull_meV_per_atom": 21, "cohesive_energy_eV_per_atom": 5.21, "band_gap_eV": 0.0, "states_at_fermi_level_per_eV_per_atom": 0.29, "unenhanced_sommerfeld_coefficient_mJ_per_K2_per_mol_of_atoms": 0.69, "density_g_per_cm3": 16.52, "volume_Å3_per_atom": 14.88, "magnetic_order": "none", "formation_energy_with_spin_orbit_eV_per_atom": -0.549, "band_gap_with_spin_orbit_eV": 0.0, "states_at_fermi_level_with_spin_orbit_per_eV_per_atom": 0.3, "dimensions_of_bonding": 3, "is_polar": false, "nearest_neighbours_Å": {"Pt–Ga": 2.54}, "neighbours": {"Pt1": "6 Ga (4 at 2.69 and 2 at 2.76 Å) and 6 Pt (4 at 2.80 and 2 at 3.00 Å)", "Pt2": "5 Ga (1 at 2.54, 2 at 2.60 and 2 at 2.77 Å) and 7 Pt at 2.80 to 3.00 Å", "Pt3": "6 Ga at 2.57 to 3.00 Å and 6 Pt (2 at 2.80, 2 at 2.84 and 2 at 2.92 Å)", "Ga1": "8 Pt (2 at 2.54, 4 at 2.57 and 2 at 2.76 Å) and 4 Ga at 3.10 Å [distorted cuboctahedron]", "Ga2": "10 Pt at 2.57 to 3.00 Å and 2 Ga at 3.10 Å [cuboctahedron]"}, "lowest_mixture_of_other_formulas": [{"formula": "Pt3Ga2", "space_group": "P6_3/mmc", "share_of_atoms": 0.625, "formation_energy_eV_per_atom": -0.632, "structure_is_by_analogy": true}, {"formula": "Pt2Ga", "space_group": "Pnma", "share_of_atoms": 0.375, "formation_energy_eV_per_atom": -0.576, "structure_is_by_analogy": true}], "energy_above_that_mixture_meV_per_atom": 21}, "measured": ["Measured on Ga3Pt5 (Cmmm): volume 14.74 Å³/atom (diffraction)."], "notes_on_the_results": {"notes": ["Another structure of this formula, a measured one (COD 1523253) in space group Cmmm, lies 2 meV per atom above the crystal, which counts as a tie, and has nearly the same volume.", "The relaxed crystal is itself among the listed phases, one built by analogy with a form of Pt₅Al₃.", "No lower state came from starting with parallel spins."]}, "run_times": {"relaxation_and_ground_state": ["The learned potential PET-MAD, first guess at the structure, which DFT may not use (16 atoms): 18 s on 4 vCPUs (Intel Xeon).", "Our DFT code, r²SCAN single point, 2 runs (16 atoms): 23 s (140 k-points, light settings) and 29 s (40 k-points, spin-polarised) on 4 vCPUs (Intel Xeon).", "Our DFT code, r²SCAN single point, 3 runs (16 atoms): from 11 s (378 k-points) to 14 s (140 k-points, spin-polarised, light settings) on 16 vCPUs (Intel Xeon), summing to 37 s.", "Our DFT code, r²SCAN relaxation (16 atoms, 180 k-points, 6 steps): 42 s on 16 vCPUs (Intel Xeon).", "Our DFT code, r²SCAN single point with band energies (16 atoms, 180 k-points, bands at 183 k-points): 19 s on 16 vCPUs (Intel Xeon).", "Our DFT code, r²SCAN single point with density of states (16 atoms, 108 k-points, 864-point k-mesh for the density of states): 16 s on 16 vCPUs (Intel Xeon).", "Our DFT code, r²SCAN+SOC single point with density of states (16 atoms, 108 k-points, 864-point k-mesh for the density of states): 59 s on 16 vCPUs (Intel Xeon).", "Together these used 51 vCPU-minutes."]}}